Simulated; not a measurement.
{"formula": "Fe3(SO4)2(OH)5·2H2O", "space_group": "P1", "property": "orbital make-up of the electronic states", "method": {"name": "r²SCAN+U+rVV10 (U = 2.5 eV on Fe), with Löwdin's projections of the states", "program": "our DFT code", "known_error": "In our tests on eleven compounds of Cr to Ni, VASP's U, which acts on other orbitals than our DFT code's, gave the d states 1 to 9 points more of the valence edge, in one made the lowest empty state another band's, and moved the d states' centre up by up to 0.4 eV and the anion's p down by up to 0.6 in the five where those were compared, while another choice of orbitals often changes a share by 10 to 60% of itself."}, "notes": ["Our DFT code projects the states on free atoms' orbitals, made orthogonal by Löwdin's method, and our own script averages over energy, so counts and shares are approximate.", "A shell's centre is the mean energy of the middle 80% of its filled states, over all its element's atoms, and its marks are the means around their 10% and 90% points. Its count includes its share of the bonds, so a formally empty shell has one too.", "What a shell has below the lowest energy that is counted, as in the 2s bands of N, O and F, is left out, so its count can be short.", "Energies are from the valence-band top, and states are counted down to −12 eV. A shell may have gaps between its marks, so its centre is a mean and needn't be a level. Weight in a distant band can pull a mark far out, and the centre too.", "The U lowers the filled states of the shell that it acts on and raises the empty ones, so these figures depend on its size.", "The shares of the highest filled and the lowest empty state are means over any states that are degenerate with them. Those within 0.3 eV can differ, since a flatter band nearby can outweigh that state.", "The rest of the states lies in shells that aren't named, such as most elements' outer s, or in no orbital, as between the atoms. Most metals' empty p shells aren't projected on, so their neighbours' counts and shares take in part of that weight.", "The remaining notes are on the crystal's structure and ground state.", "In our tests on oxides, the gap in r²SCAN with a U missed measured ones by 0.5 eV on average, and was about as often too wide as too narrow.", "r²SCAN+U+rVV10 can choose the wrong magnetic order, or give one to a crystal that really has none."], "caution": "The crystal's structure or ground state is in some doubt; see the notes after the results.", "values": {"filled_shells": {"Fe 3d": {"electrons_per_atom": 5.6, "centre_eV": -5.69, "lower_mark_eV": -7.4, "upper_mark_eV": -1.8}, "H 1s": {"electrons_per_atom": 0.3, "centre_eV": -6.54, "lower_mark_eV": -8.1, "upper_mark_eV": -4.1}, "S 3p": {"electrons_per_atom": 1.2, "centre_eV": -6.52, "lower_mark_eV": -7.8, "upper_mark_eV": -3.6}, "O 2p": {"electrons_per_atom": 5.0, "centre_eV": -3.36, "lower_mark_eV": -7.3, "upper_mark_eV": -0.8}}, "shares_within_0.3_eV_of_the_valence_band_top_percent": {"O 2p": 77, "Fe 3d": 19, "the rest": 3}, "shares_within_0.3_eV_of_the_conduction_band_bottom_percent": {"Fe 3d": 92, "O 2p": 6, "the rest": 1}, "shares_of_the_highest_filled_state_percent": {"O 2p": 78, "Fe 3d": 19, "the rest": 3}, "shares_of_the_lowest_empty_state_percent": {"Fe 3d": 93, "O 2p": 6, "the rest": 1}}, "structure": {"cell": {"a": 6.964, "b": 7.007, "c": 7.072, "alpha": 64.18, "beta": 63.08, "gamma": 62.95}, "sites": [["Fe", "1a", 0, 0, 0], ["Fe", "1a", 0.0041, 0.5253, 0.4784], ["Fe", "1a", 0.4943, 0.0137, 0.4959], ["H", "1a", 0.1299, 0.9594, 0.4499], ["H", "1a", 0.2932, 0.6988, 0.1731], ["H", "1a", 0.3017, 0.3109, 0.216], ["H", "1a", 0.3089, 0.7356, 0.7949], ["H", "1a", 0.6833, 0.2991, 0.1835], ["H", "1a", 0.7037, 0.3233, 0.7927], ["H", "1a", 0.7687, 0.7843, 0.7002], ["H", "1a", 0.901, 0.0921, 0.3944], ["H", "1a", 0.9079, 0.1582, 0.6356], ["S", "1a", 0.2985, 0.3269, 0.8059], ["S", "1a", 0.6772, 0.7002, 0.191], ["O", "1a", 0.1264, 0.7466, 0.2198], ["O", "1a", 0.1565, 0.1916, 0.9928], ["O", "1a", 0.157, 0.5156, 0.6701], ["O", "1a", 0.2564, 0.8988, 0.7557], ["O", "1a", 0.2647, 0.2807, 0.3747], ["O", "1a", 0.3867, 0.415, 0.8931], ["O", "1a", 0.4826, 0.8435, 0.3303], ["O", "1a", 0.4935, 0.1856, 0.6672], ["O", "1a", 0.5901, 0.6075, 0.1092], ["O", "1a", 0.7313, 0.7463, 0.607], ["O", "1a", 0.7369, 0.1354, 0.2299], ["O", "1a", 0.8152, 0.8388, 0.002], ["O", "1a", 0.821, 0.5154, 0.3263], ["O", "1a", 0.8702, 0.2592, 0.7382], ["O", "1a", 0.9675, 0.0236, 0.514]], "relaxed_in": "r²SCAN+U+rVV10 (U = 2.5 eV on Fe)", "starting_structure": "a calculated one from the Materials Cloud three-dimensional crystals database, as copied in the data set Massive Atomic Diversity"}, "ground_state": {"method": "r²SCAN+U+rVV10", "program": "our DFT code", "energy_above_hull_meV_per_atom": 0, "magnetic_order": "antiferromagnetic"}, "notes_on_the_results": {"notes": ["The remaining notes are on the crystal's structure and ground state.", "The crystal's relaxation began in space group R3m with 29 atoms in the primitive cell, and didn't keep that symmetry.", "In rougher runs, whose k-points may differ, another magnetic order has nearly the lowest one's energy, and a gap in r²SCAN+U+rVV10 that is about 0.3 eV narrower."]}, "run_times": {"this_property": ["Our DFT code, r²SCAN+U+rVV10 single point with density of states (58 atoms, 60 k-points, 450-point k-mesh for the density of states, spin-polarised): 14 min on 16 vCPUs (AMD EPYC)."]}}